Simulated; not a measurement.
{"formula": "Sr2Ag3InAl4", "space_group": "P-4m2", "property": "relaxed structure and formation energy", "method": {"name": "r²SCAN", "program": "dft", "known_error": "On alloys and other crystals with few anions or none in our tests, it missed measured formation enthalpies by 0.05 eV per atom and volumes by 1.5% on average. Its competing phases and elements may have used any of our builds. Put on one zero, their energies agreed within 0.13 meV per atom in nine of ten, but about one magnetic run in fifty ended in another state."}, "notes": ["A learned potential took the relaxation's first steps, and DFT finished it. No distortion of lower symmetry was looked for, except any that an order of spins or orbitals brings, so the crystal may be unstable against one.", "The hull is built from a list of measured and predicted phases of these elements, in the same method. Most of those were relaxed by a learned potential and then loosely by DFT, which in a few left the potential's cell as it was.", "In our tests the cohesive energies of 22 transition metals missed by 0.4 eV per atom on average, and a compound carries its elements' errors in proportion.", "The states at the Fermi level are averaged over about 0.1 eV.", "A label such as Ag1 counts that element's sites, in the structure's order.", "The formation energy is relative to fcc Sr (ferromagnetic in r²SCAN, unlike the real metal; the moments lower that metal by about 8 meV per Sr atom), fcc Ag, tetragonal In and fcc Al.", "Our list of phases has no other structure of this formula, so none was compared."], "structure": {"cell": {"a": 4.479, "c": 11.254}, "sites": [["Sr", "2g", 0, 0.5, 0.255], ["Ag", "1a", 0, 0, 0], ["Ag", "2g", 0, 0.5, 0.6264], ["In", "1b", 0.5, 0.5, 0], ["Al", "1c", 0.5, 0.5, 0.5], ["Al", "1d", 0, 0, 0.5], ["Al", "2g", 0, 0.5, 0.8573]], "relaxed_in": "r²SCAN", "before_relaxation": {"source": "a calculated one from the Alexandria database", "space_group": "P-4m2", "cell": {"a": 4.465, "c": 11.519}, "sites": [["Sr", "2g", 0, 0.5, 0.256], ["Ag", "1a", 0, 0, 0], ["Ag", "2g", 0, 0.5, 0.629], ["In", "1b", 0.5, 0.5, 0], ["Al", "1c", 0.5, 0.5, 0.5], ["Al", "1d", 0, 0, 0.5], ["Al", "2g", 0, 0.5, 0.8562]]}}, "values": {"formation_energy_eV_per_atom": -0.286, "energy_above_hull_meV_per_atom": 64, "cohesive_energy_eV_per_atom": 3.18, "band_gap_eV": 0.0, "states_at_fermi_level_per_eV_per_atom": 0.43, "unenhanced_sommerfeld_coefficient_mJ_per_K2_per_mol_of_atoms": 1.02, "density_g_per_cm3": 5.31, "volume_Å3_per_atom": 22.57, "magnetic_order": "none", "dimensions_of_bonding": 3, "is_polar": false, "nearest_neighbours_Å": {"Ag–Al": 2.6, "In–Al": 2.76, "Sr–Al": 3.41}, "neighbours": {"Sr": "8 Al (4 at 3.41 and 4 at 3.55 Å), 6 Ag (4 at 3.44 and 2 at 3.64 Å) and 2 In at 3.64 Å", "Ag1": "4 Al at 2.76 Å, 4 In at 3.17 Å and 4 Sr at 3.64 Å [distorted cuboctahedron]", "Ag2": "5 Al (1 at 2.60 and 4 at 2.65 Å) and 4 Sr at 3.44 Å", "In": "4 Al at 2.76 Å, 4 Ag at 3.17 Å and 4 Sr at 3.64 Å [distorted cuboctahedron]", "Al1 and Al2": "4 Ag at 2.65 Å, 4 Al at 3.17 Å and 4 Sr at 3.55 Å [distorted cuboctahedron]", "Al3": "3 Ag (1 at 2.60 and 2 at 2.76 Å), 2 In at 2.76 Å and 4 Sr at 3.41 Å"}, "lowest_mixture_of_other_formulas": [{"formula": "SrAg2Al3", "space_group": "P6/mmm", "share_of_atoms": 0.8, "formation_energy_eV_per_atom": -0.302, "structure_is_from": "Alexandria"}, {"formula": "SrIn2", "space_group": "P6_3/mmc", "share_of_atoms": 0.1, "formation_energy_eV_per_atom": -0.621, "structure_is_from": "the Materials Project"}, {"formula": "SrAgIn", "space_group": "Imm2", "share_of_atoms": 0.1, "formation_energy_eV_per_atom": -0.459, "structure_is_from": "OQMD"}], "energy_above_that_mixture_meV_per_atom": 64}, "notes_on_the_results": {"notes": ["No lower state came from starting with parallel or opposed spins."]}, "run_times": {"relaxation_and_ground_state": ["The learned potential PET-MAD, first guess at the structure, which DFT may not use (10 atoms): 14 s on 4 vCPUs (AMD EPYC).", "r²SCAN single point, 11 runs: from 14 s (10 atoms, 36 k-points, spin-polarised) to 73 s (20 atoms, 72 k-points, spin-polarised, light settings) on 4 vCPUs, summing to 5.0 min.", "r²SCAN single point (20 atoms, 72 k-points, spin-polarised, light settings): 23 s on 16 vCPUs (Intel Xeon).", "r²SCAN relaxation, 2 runs (10 atoms): 11 s (196 k-points, 4 steps) and 15 s (384 k-points, 5 steps) on 16 vCPUs (AMD EPYC).", "r²SCAN single point with band energies (10 atoms, 196 k-points, bands at 121 k-points): 11 s on 16 vCPUs (AMD EPYC).", "Together these used 37 vCPU-minutes."]}}